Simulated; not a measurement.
{"formula": "NiPtF6", "space_group": "R-3", "property": "dielectric response", "method": {"name": "PBEsol+U (U = 6.2 eV on Ni) perturbation theory, at 0 K, in its magnetic order", "program": "dft", "known_error": "In our tests of PBEsol on magnetic insulators, nearly all with a U, the electronic permittivity was typically 17% above the measured one (17 crystals, whose mean errors ran from 5 to 40%), and the static one typically 15% off, mostly too high, and at worst by about 43% (19, many measured at room temperature)."}, "notes": ["The indices and the reflectance, at normal incidence, hold well below the gap and above the vibrations, and the polarisability is by Clausius and Mossotti's relation. A single permittivity is a mean over directions, and the single index and the reflectance follow from the mean electronic permittivity. The principal indices are listed lowest first, and the birefringence is their spread.", "Tensors have x along a and y in the plane of a and b, and a Born tensor is that of the atom at its site's listed position, with a row for each direction of the field.", "The listed frequencies are harmonic, at Γ and transverse, with each degenerate set given once. Stability away from Γ wasn't calculated.", "The values leave out spin–orbit coupling.", "The remaining notes are on the crystal's structure and ground state.", "In our tests on five chlorides and bromides, the gap in r²SCAN with a U was up to 1.5 eV too narrow. We have tested no fluoride, whose gap may be several eV too narrow.", "With spin–orbit coupling a gap in r²SCAN+U is usually too narrow, so it needn't be nearer the real one than the gap without.", "r²SCAN+U can choose the wrong magnetic order, or give one to a crystal that really has none."], "structure": {"cell": {"a": 4.923, "c": 13.672}, "sites": [["Ni", "3a", 0, 0, 0], ["Pt", "3b", 0, 0, 0.5], ["F", "18f", 0.0062, 0.3499, 0.2492]], "relaxed_in": "r²SCAN+U (U = 2.4 eV on Ni)", "starting_structure": "a measured one from the Crystallography Open Database"}, "values": {"static_permittivity": 5.03, "electronic_permittivity": 3.24, "ionic_permittivity": 1.79, "refractive_index": 1.8, "principal_refractive_indices": [1.784, 1.784, 1.832], "birefringence": 0.048, "reflectance_below_the_gap": 0.082, "electronic_polarisability_Å3_per_formula_unit": 9.89, "static_permittivity_tensor": [[4.78, 0, 0], [0, 4.78, 0], [0, 0, 5.53]], "electronic_permittivity_tensor": [[3.18, 0, 0], [0, 3.18, 0], [0, 0, 3.36]], "born_charges_e": [{"site": "Ni", "mean": 2.52, "tensor": [[2.4, -0.53, 0], [0.53, 2.4, 0], [0, 0, 2.75]]}, {"site": "Pt", "mean": 3.06, "tensor": [[3.05, 0.37, 0], [-0.37, 3.05, 0], [0, 0, 3.09]]}, {"site": "F", "mean": -0.93, "tensor": [[-0.97, -0.44, 0.61], [-0.5, -0.84, 0.52], [0.61, 0.5, -0.97]]}], "infrared_active_frequencies_cm-1": [200, 203, 222, 249, 352, 365, 562, 564], "permittivity_that_each_adds": [0.33, 0.35, 0.03, 0.01, 0.08, 0.21, 0.28, 0.49], "other_optical_frequencies_cm-1": [147, 223, 252, 272, 576, 610], "highest_polar_longitudinal_frequency_cm-1": 634}, "ground_state": {"method": "r²SCAN+U", "program": "dft", "energy_above_hull_meV_per_atom": 0, "magnetic_order": "ferromagnetic"}, "notes_on_the_results": {"notes": ["Perturbation theory here doesn't take r²SCAN+U with spin, so the crystal was relaxed again in PBEsol+U, with a U of 6.2 eV on Ni. These results are for that crystal, and the structure that is given is the one from which it began. The new cell is 1.3% larger, and its gap on the k-mesh is 2.26 eV.", "Of the 1.79 that the ions add to the mean permittivity, 0.49 comes from the vibration at 564 cm⁻¹ (kinetic energy 85% F and 15% Pt), 0.35 from that at 203 cm⁻¹ (64% Ni and 32% F) and 0.33 from that at 200 cm⁻¹ (47% Ni and 46% F). The polar vibrations' mean frequency, weighted by what each adds and taken over inverse squares, is 283 cm⁻¹.", "The lowest optical vibration's kinetic energy is 100% F, and the highest one's 100% F.", "The structure's symmetry forbids piezoelectricity."]}, "run_times": {"this_property": ["PBEsol+U single point, 2 runs (8 atoms, spin-polarised): 12 s (100 k-points) and 37 s (432 k-points) on 4 vCPUs (AMD EPYC).", "PBEsol+U relaxation (8 atoms, 100 k-points, spin-polarised, 5 steps): 33 s on 4 vCPUs (AMD EPYC).", "PBEsol+U single point with band energies, 3 runs (8 atoms, 432 k-points, spin-polarised): from 25 s (bands at 30 k-points) to 41 s (bands at 138 k-points) on 4 vCPUs (AMD EPYC), summing to 1.7 min.", "PBEsol+U DFPT Γ-point phonons, permittivity and Born charges with their ground state (8 atoms, 196 k-points, 256-point k-mesh for the field's response in a reduced basis, spin-polarised): 98 s on 16 vCPUs (AMD EPYC).", "Together these used 38 vCPU-minutes."]}}